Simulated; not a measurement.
{"formula": "NbCoPt2", "space_group": "P4/mmm", "property": "Bader charges", "method": {"name": "r²SCAN, with Bader's analysis of the density", "program": "our DFT code", "known_error": "In our tests on over 100 crystals, our DFT code's and VASP's mean charges of an element differed by 0.01 e in the median, and by about 0.3 e at most, in perchlorates, where our DFT code's match a calculation with all the electrons."}, "notes": ["A Bader charge is not an oxidation state: in a salt it's usually smaller, and in an alloy it also counts how the atoms share the space.", "Our own script averages the atoms' charges, and gives any maximum of the density on a bond between two like atoms of a non-metal or metalloid to those atoms.", "Electrons between the atoms, as in an electride, count as an atom's unless the density has a maximum there.", "The values leave out spin–orbit coupling.", "The remaining notes are on the crystal's structure and ground state.", "r²SCAN puts the magnetic metals Cr, Fe and Co too low in energy beside many of their compounds, so one that has been made can seem unstable, most of all where that element is among its competing phases.", "r²SCAN can give a metal moments that are too large, or that the real one lacks, and can choose the wrong order."], "values": {"mean_charges_e": {"Nb": 1.54, "Co": 0.19, "Pt": -0.87}, "mean_basin_volumes_Å3": {"Nb": 12.0, "Co": 11.2, "Pt": 17.7}}, "structure": {"cell": {"a": 3.857, "c": 3.935}, "sites": [["Nb", "1a", 0, 0, 0], ["Co", "1c", 0.5, 0.5, 0], ["Pt", "2e", 0, 0.5, 0.5]], "relaxed_in": "r²SCAN", "starting_structure": "a calculated one from the Alexandria database"}, "ground_state": {"method": "r²SCAN", "program": "our DFT code", "energy_above_hull_meV_per_atom": 111, "magnetic_order": "antiferromagnetic"}, "run_times": {"this_property": ["Our DFT code, r²SCAN single point with Bader charges (8 atoms, 9×9×9 k-mesh, spin-polarised): 54 s on 4 vCPUs (Intel Xeon)."]}}